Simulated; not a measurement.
{"formula": "LaP", "space_group": "Fm-3m", "property": "point defect", "of": {"defect": "Zr on La's site"}, "method": {"name": "HSE06 supercell at one k-point, with the atoms held where r²SCAN+rVV10 left them after a search in PBEsol, and corrected for its size", "program": "VASP 6.6.1, with our DFT code for the band gap and the permittivities, and pydefect 0.10.1 for the correction", "known_error": "Twenty donors' levels were 0.13 eV from measured ones on average, but the eight deeper than 0.1 eV were 0.3 off and the worst 1.2; those tests had no host whose gap r²SCAN closes."}, "notes": ["A shallow level's depth isn't the hybrid's own, since the model takes its mass and permittivity from the study in r²SCAN."], "caution": "Some of these results are doubtful; see the notes after them.", "values": {"host_band_gap_eV": 0.13, "stable_charges": [1, 0], "transition_levels": [{"charges": "+1/0", "above_valence_band_eV": 0.13, "below_conduction_band_eV": 0.0, "kind": "shallow donor"}]}, "structure": {"cell": {"a": 6.05}, "sites": [["La", "4a", 0, 0, 0], ["P", "4b", 0.5, 0.5, 0.5]], "relaxed_in": "r²SCAN+rVV10", "starting_structure": "a measured one from the Crystallography Open Database"}, "ground_state": {"method": "r²SCAN+rVV10", "program": "our DFT code", "energy_above_hull_meV_per_atom": 0, "magnetic_order": "none"}, "notes_on_the_results": {"notes": ["Charges from +1 to −1 were calculated, in a supercell of 54 atoms whose images lie 12.8 Å apart. There, at one mean-value k-point, away from Γ, VASP relaxed seven defect structures with PBEsol, and then, with r²SCAN+rVV10, the best at each charge that the defect held. A relaxation stops, often at its first step in the second functional, once it is predicted to gain under 4 meV more in the first or 8 meV in the second, and that gain is counted. One that runs out of steps may have up to 50 meV left. The size correction (after Kumagai and Oba) uses a static permittivity of 58. Across a direct gap of only 0.32 eV that permittivity may be too large, and so the correction too small. It may also be unconverged.", "VASP then ran HSE06 on two of the defect's structures and on the perfect cell, with the atoms held. Those are the states that were stable in r²SCAN or might become so, and the hybrid hasn't tested any other charge. The valence-band top is the perfect cell's highest level, moved by r²SCAN's step from its k-point to the true top, and the gap of 0.1 eV is HSE06's by our DFT code.", "As the Fermi level rises through the gap, the defect's charge goes from +1 to 0. (+1/0) is shallow: no deeper state of its electron was found, and a hydrogen-like model with a calculated band mass of 0.16 free-electron masses binds it by under 0.01 eV. No negative state was found to be stable in the gap.", "Counting from the valence-band top, the study from r²SCAN+rVV10's energies, in the same gap, has (+1/0) shallow, under 0.01 eV from the conduction-band bottom by a hydrogen-like model.", "At a charge of +1, it has 6 P at 2.79 to 2.82 Å, where La had 6 P at 3.03 Å.", "In HSE06 some of the charge is in a band at a charge of 0, so that state is left out.", "Where Zr has a partly filled d or f shell, its levels are less sure, since its structures and spins are r²SCAN's, and a hybrid too can misplace such a shell. Much of the conduction-band bottom lies on La, whose 4f levels r²SCAN+rVV10 misplaces, so the defect's levels are less sure than usual. At a charge of −1 the extra electrons spread widely from each of the search's usual starting structures that settled in PBEsol, whose conduction band lies too low. So three distorted starting structures were relaxed again at a k-point where that band lies 0.23 eV higher. None gave a settled structure with those electrons localised in the gap. A DX centre isn't ruled out.", "These further numbers aren't settled. A state at a charge of 0 isn't counted, since some of the charge is in a band. If it is counted, then by HSE06's own states, at +1 and 0, (+1/0) lies 0.64 eV inside the conduction band. The energy of so spread an electron depends on the cell. At its one k-point, the perfect crystal's lowest empty level lies 0.81 eV above the conduction-band bottom, and the electron gains up to 0.09 eV by exchange with itself.", "Places off the site weren't searched at a charge of +1, and so small an ion may lie lower at one. With so narrow a gap in r²SCAN the bands are far from parabolic, so the band mass is rough, and so is a shallow level's depth. Only the nearest neighbours are listed, so longer bonds may be left out.", "In r²SCAN+rVV10 the crystal's bands meet or nearly do, so its step to the valence-band top is rough.", "The remaining notes are on the crystal's structure and ground state.", "The ground state's bands, in r²SCAN+rVV10, touch or overlap only slightly, and that functional can close a real gap."]}, "run_times": {"this_property": ["Our DFT code, r²SCAN single point, 2 runs (2 atoms): 4 s (6×6×6 k-mesh) and 7 s (16×16×16 k-mesh) on 4 vCPUs (AMD EPYC).", "Our DFT code, r²SCAN single point with band energies, 4 runs (2 atoms): from 4 s (9×9×9 k-mesh, bands at 3 k-points) to 6 s (9×9×9 k-mesh, bands at 132 k-points) on 4 vCPUs (AMD EPYC), summing to 20 s.", "Our DFT code, HSE06 single point with band energies, 4 runs (2 atoms, 7×7×7 k-mesh): from 13 s (bands at 2 k-points) to 34 s (bands at 6 k-points) on 16 vCPUs (AMD EPYC), summing to 84 s.", "Our DFT code, r²SCAN DFPT Γ-point phonons, permittivity and Born charges with their ground state (2 atoms, 9×9×9 k-mesh, 14×14×14 k-mesh for the density and further k-points of its own for the field's response): 19 s on 4 vCPUs (AMD EPYC).", "pydefect, finite-size charge corrections, 7 runs: 2 to 3 s each on 4 vCPUs, summing to 15 s.", "Its runs, timed or not, include those on the perfect crystal, and the semilocal search for the defect's structures."]}}